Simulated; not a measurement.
{"material": "amorphous SiO₂/largely crystalline HfO₂ with an oxide layer of 75% Ca and 25% Sc", "family": "dipole layers between amorphous silica and largely crystalline hafnia", "design": {"dopant": "Ca", "codopant": "Sc", "share": 25}, "added_cations_1e14_per_cm2": {"Ca": 5.44, "Sc": 1.81}, "method": "Learned potentials made this structure. NEP89 quenched the two films, and PET-MAD relaxed them, and then, with every mass set to 25 u, melted the middle of the stack at 5000 K, held it at 3200 K for 4.5 ps, cooled it to 1400 K in 9 ps and then to 100 K, and relaxed it. r²SCAN at 500 eV (PAW, Γ point, dipole correction) then relaxed it for up to 12 steps, towards 0.12 eV/Å. Atoms tagged 0 stayed where the potentials put them, and those tagged 2 moved as one body. The undoped stacks' and crystalline oxides' values were calculated beforehand in the DFT code, with the same PAW files. A threshold shift is the vacuum step of a blank, which is the same stack with a layer of HfO₂, less this stack's.", "check_against_measurements": "This method missed its check: for six elements, differences between mean shifts were 0.32 V off, where 0.25 was allowed and predicting no change gives 0.44. That supports a large change's direction, and not its size. The other quantities are unchecked. No measured shift was compared for Ca. Measured with Sc alone, in other stacks: −0.05 V for a whole film of its oxide, with fixed charge taken out (Adachi et al., ECS Transactions 11(4), 157, 2007).", "limits": "There is no silicon channel, gate metal or fixed charge, and the layer was put at the interface by hand. The potentials have no explicit long-range electrostatics. PET-MAD's energies favour large dipoles more than r²SCAN's do, so it probably exaggerates differences between layers. The slab's free faces can set its gap. The melt's height is fixed by an assumed volume for each oxide, which the added thickness mostly repeats.", "note": "This is one small glass. Its step scatters from glass to glass by 0.6 to 1.2 V, depending on the layer, so only the mean of many is a prediction. A state's shares are as the DFT code divides it among the atoms, and another division would give other shares.", "zero_of_the_shifts": "The blank only adds HfO₂ to HfO₂, which should shift nothing, yet its vacuum step lies 0.26 ± 0.05 V from that of the stack with no layer, for an unknown cause. So the zero of these shifts is unsure by about that much, and those from the blank were mostly more negative than the measured ones.", "threshold_shift_of_all_cells_V": {"mean": -0.64, "standard_error": 0.078, "cells": 128, "mean_from_the_stack_with_no_layer": -0.376}, "r2SCAN": {"vacuum_step_hafnia_less_silica_eV": -1.233, "slab_gap_eV": 3.716, "highest_filled_state_shares": {"Si": 0.01, "O": 0.92, "Hf": 0.01, "Ca": 0.01, "Sc": 0.05}, "lowest_empty_state_shares": {"Si": 0.0, "O": 0.39, "Hf": 0.61, "Ca": 0.0, "Sc": 0.0}, "threshold_shift_V": -0.294, "largest_force_left_eV_per_angstrom": 0.108, "dopants": {"Ca": {"effective_coordination_number": 4.42, "oxygen_bond_angstrom": 2.319, "share_of_its_oxygens_on_Si": 0.39, "share_of_its_oxygens_on_Hf": 0.56}, "Sc": {"effective_coordination_number": 3.86, "oxygen_bond_angstrom": 1.988, "share_of_its_oxygens_on_Si": 0.43, "share_of_its_oxygens_on_Hf": 0.43}}, "Si_O_Si_bridges": 43, "oxygens_on_one_Si": 10, "O_O_bonds": 0}, "structure_from_the_learned_potentials": {"cell_angstrom": [10.5, 10.5, 29.0], "elements": "Si Si O O Si O Si O Si Si O O O O O O Si O O Si O O Si O O O O O Si O O O O Si O O Si Si O O Si O Si Si O O Si Si O O O O O O Si O O O O O O O Si O O Si O Si Si O O Si O O O Hf Hf O Hf Hf O Hf Hf O O O O O O Hf O O O O O O O O O Hf Hf O O O Hf Hf O O O Hf O O O O Hf O Hf O O Hf Hf O Hf Hf Hf Hf O O O O O Hf O Hf O O O O O Hf O O O Hf O Ca Ca O O Ca Sc Ca O O O O O Ca Sc Ca O", "tags": "10101111000111100010000110110000000110011110001110101001110001100001000111221222111212212211122122212112111212222121112212112121112222112121112211111111111111111", "positions_angstrom": [[0.787, 3.757, 12.072], [3.743, 7.962, 6.396], [7.88, 8.423, 11.963], [6.683, 7.696, 8.291], [9.631, 6.408, 12.403], [1.289, 7.985, 9.652], [4.287, 0.92, 12.557], [2.747, 5.69, 9.543], [7.82, 4.75, 7.449], [2.595, 2.684, 7.725], [5.491, 1.182, 6.562], [2.39, 3.97, 12.056], [4.587, 5.012, 13.055], [4.67, 2.49, 12.552], [6.794, 9.818, 10.092], [7.615, 5.301, 8.967], [2.109, 6.927, 8.705], [10.08, 1.79, 8.561], [6.139, 6.737, 10.737], [6.416, 6.373, 9.175], [4.412, 10.348, 8.524], [3.906, 3.559, 8.044], [4.159, 0.345, 6.988], [7.932, 0.519, 12.264], [4.939, 0.27, 13.864], [9.396, 4.462, 7.285], [3.906, 3.158, 15.457], [4.63, 0.354, 11.067], [6.806, 7.455, 6.679], [1.114, 6.364, 7.573], [6.284, 1.548, 9.058], [2.072, 2.208, 9.161], [2.573, 7.153, 5.543], [4.028, 4.717, 9.165], [5.128, 5.672, 8.512], [0.224, 3.406, 10.583], [10.144, 8.204, 9.837], [6.64, 1.864, 7.493], [7.368, 5.939, 6.423], [2.961, 3.874, 17.901], [1.048, 0.963, 12.565], [8.042, 5.959, 12.527], [8.033, 9.855, 11.208], [9.496, 8.738, 6.751], [3.752, 9.564, 6.096], [1.523, 3.654, 7.052], [4.024, 3.889, 12.101], [0.601, 2.03, 9.8], [4.507, 4.111, 10.558], [0.493, 5.216, 5.356], [5.919, 7.462, 13.256], [6.892, 3.44, 7.216], [0.007, 5.04, 12.625], [9.544, 8.254, 8.312], [1.056, 6.641, 5.981], [9.847, 6.954, 10.86], [9.489, 9.56, 10.446], [0.795, 0.906, 10.954], [3.296, 7.754, 7.96], [2.926, 1.389, 6.834], [8.011, 1.134, 7.096], [0.422, 10.302, 13.443], [2.676, 3.778, 16.235], [10.473, 7.84, 5.798], [5.292, 7.533, 6.063], [9.605, 1.288, 7.067], [10.063, 10.273, 6.686], [5.525, 0.25, 9.701], [0.107, 3.94, 6.348], [7.954, 8.522, 6.209], [10.096, 2.412, 5.959], [6.967, 7.131, 12.122], [0.434, 0.415, 18.002], [0.496, 9.206, 19.925], [1.861, 3.995, 21.827], [8.58, 0.494, 23.209], [6.75, 2.212, 17.805], [4.579, 7.499, 21.634], [3.334, 0.496, 23.219], [5.995, 2.245, 22.109], [5.701, 9.306, 19.938], [1.774, 9.219, 18.059], [1.634, 2.124, 18.311], [9.831, 3.998, 21.623], [0.195, 2.237, 19.903], [9.83, 0.497, 21.627], [4.63, 2.249, 23.585], [5.682, 4.059, 17.9], [4.58, 0.5, 21.631], [0.747, 5.746, 22.109], [3.203, 9.229, 19.548], [8.456, 5.768, 19.635], [5.56, 0.498, 17.848], [9.828, 7.497, 21.624], [1.86, 7.498, 21.829], [2.534, 7.627, 13.841], [9.878, 2.248, 23.583], [7.438, 9.247, 23.633], [7.437, 5.742, 23.638], [7.042, 9.316, 18.112], [5.994, 9.246, 22.111], [2.925, 0.583, 17.82], [5.718, 5.707, 19.957], [2.187, 2.246, 23.644], [9.579, 7.517, 19.434], [9.653, 0.315, 19.549], [3.052, 7.404, 17.802], [2.188, 9.246, 23.644], [0.536, 7.456, 17.987], [3.332, 7.496, 23.221], [7.109, 0.496, 21.817], [4.58, 4.003, 21.633], [1.86, 0.496, 21.831], [3.112, 2.227, 19.757], [0.747, 2.246, 22.112], [5.719, 2.261, 19.896], [7.021, 5.814, 18.151], [5.806, 7.52, 18.05], [9.879, 9.242, 23.583], [8.583, 7.492, 23.21], [9.672, 4.139, 19.569], [7.436, 2.243, 23.632], [4.337, 0.494, 19.464], [4.401, 7.502, 19.48], [0.746, 9.245, 22.112], [1.755, 5.789, 18.283], [7.11, 3.996, 21.819], [1.97, 9.12, 16.019], [0.388, 4.149, 17.986], [7.256, 2.408, 15.893], [7.106, 7.494, 21.825], [3.332, 3.996, 23.22], [9.878, 5.743, 23.58], [8.583, 3.993, 23.208], [0.498, 5.773, 19.979], [8.458, 9.189, 19.721], [4.629, 5.747, 23.595], [8.253, 7.55, 17.866], [2.186, 5.746, 23.64], [4.415, 3.969, 19.507], [7.209, 9.489, 16.146], [8.085, 0.772, 18.405], [4.631, 9.248, 23.59], [5.992, 5.744, 22.116], [0.531, 2.458, 13.04], [6.984, 7.441, 15.311], [9.164, 3.774, 16.205], [2.137, 5.333, 16.092], [8.275, 3.497, 18.331], [3.271, 0.8, 15.485], [0.916, 8.603, 14.281], [3.974, 6.987, 12.352], [4.963, 6.452, 15.637], [9.998, 7.376, 13.629], [1.558, 2.567, 16.25], [7.612, 5.382, 16.268], [3.208, 5.718, 19.679], [5.709, 4.41, 15.064], [3.238, 7.115, 15.693], [7.148, 0.488, 14.4], [2.668, 0.859, 12.862]]}, "structure_after_r2SCAN": {"cell_angstrom": [10.5, 10.5, 29.0], "elements": "Si Si O O Si O Si O Si Si O O O O O O Si O O Si O O Si O O O O O Si O O O O Si O O Si Si O O Si O Si Si O O Si Si O O O O O O Si O O O O O O O Si O O Si O Si Si O O Si O O O Hf Hf O Hf Hf O Hf Hf O O O O O O Hf O O O O O O O O O Hf Hf O O O Hf Hf O O O Hf O O O O Hf O Hf O O Hf Hf O Hf Hf Hf Hf O O O O O Hf O Hf O O O O O Hf O O O Hf O Ca Ca O O Ca Sc Ca O O O O O Ca Sc Ca O", "tags": "10101111000111100010000110110000000110011110001110101001110001100001000111221222111212212211122122212112111212222121112212112121112222112121112211111111111111111", "positions_angstrom": [[0.698, 3.748, 12.029], [3.743, 7.962, 6.396], [7.808, 8.43, 11.962], [6.683, 7.696, 8.291], [9.498, 6.353, 12.35], [1.265, 7.947, 9.675], [4.187, 0.924, 12.503], [2.755, 5.697, 9.543], [7.82, 4.75, 7.449], [2.595, 2.684, 7.725], [5.491, 1.182, 6.562], [2.299, 3.964, 11.999], [4.468, 5.038, 12.976], [4.57, 2.496, 12.57], [6.759, 9.788, 10.062], [7.615, 5.301, 8.967], [2.109, 6.927, 8.705], [10.08, 1.79, 8.561], [6.078, 6.762, 10.706], [6.416, 6.373, 9.175], [4.412, 10.348, 8.524], [3.906, 3.559, 8.044], [4.159, 0.345, 6.988], [7.895, 0.538, 12.181], [4.794, 0.174, 13.768], [9.396, 4.462, 7.285], [3.57, 2.885, 15.238], [4.594, 0.405, 11.02], [6.806, 7.455, 6.679], [1.114, 6.364, 7.573], [6.284, 1.548, 9.058], [2.072, 2.208, 9.161], [2.573, 7.153, 5.543], [4.028, 4.717, 9.165], [5.128, 5.672, 8.512], [0.179, 3.42, 10.524], [10.115, 8.167, 9.835], [6.64, 1.864, 7.493], [7.368, 5.939, 6.423], [2.555, 3.593, 17.633], [0.948, 0.958, 12.507], [7.901, 5.944, 12.478], [8.0, 9.84, 11.173], [9.496, 8.738, 6.751], [3.752, 9.564, 6.096], [1.523, 3.654, 7.052], [3.928, 3.881, 12.06], [0.593, 2.044, 9.779], [4.473, 4.058, 10.536], [0.493, 5.216, 5.356], [5.774, 7.51, 13.178], [6.892, 3.44, 7.216], [-0.127, 4.998, 12.581], [9.544, 8.254, 8.312], [1.056, 6.641, 5.981], [9.756, 6.905, 10.816], [9.468, 9.515, 10.459], [0.723, 0.895, 10.899], [3.296, 7.754, 7.96], [2.926, 1.389, 6.834], [8.011, 1.134, 7.096], [0.322, 10.286, 13.358], [2.303, 3.495, 15.962], [10.473, 7.84, 5.798], [5.292, 7.533, 6.063], [9.605, 1.288, 7.067], [10.063, 10.273, 6.686], [5.517, 0.258, 9.69], [0.107, 3.94, 6.348], [7.954, 8.522, 6.209], [10.096, 2.412, 5.959], [6.867, 7.158, 12.1], [0.041, 0.118, 17.714], [0.104, 8.916, 19.649], [1.438, 3.706, 21.544], [8.158, 0.205, 22.926], [6.354, 1.928, 17.556], [4.156, 7.211, 21.35], [2.911, 0.207, 22.935], [5.572, 1.957, 21.825], [5.298, 9.047, 19.673], [1.405, 8.932, 17.81], [1.243, 1.834, 18.036], [9.409, 3.709, 21.339], [-0.203, 1.956, 19.615], [9.408, 0.208, 21.343], [4.207, 1.96, 23.302], [5.276, 3.765, 17.616], [4.157, 0.211, 21.347], [0.325, 5.457, 21.825], [2.814, 8.936, 19.289], [8.069, 5.491, 19.378], [5.148, 0.222, 17.559], [9.406, 7.208, 21.34], [1.437, 7.209, 21.545], [2.378, 7.487, 13.606], [9.455, 1.96, 23.3], [7.015, 8.958, 23.349], [7.014, 5.453, 23.354], [6.657, 9.044, 17.898], [5.572, 8.957, 21.827], [2.535, 0.308, 17.598], [5.315, 5.406, 19.677], [1.764, 1.958, 23.361], [9.2, 7.225, 19.137], [9.274, 0.031, 19.269], [2.678, 7.104, 17.543], [1.766, 8.958, 23.36], [0.158, 7.179, 17.689], [2.91, 7.207, 22.937], [6.687, 0.207, 21.534], [4.157, 3.715, 21.35], [1.437, 0.207, 21.547], [2.699, 1.963, 19.498], [0.324, 1.957, 21.829], [5.307, 1.971, 19.616], [6.635, 5.508, 17.916], [5.435, 7.25, 17.822], [9.456, 8.954, 23.3], [8.161, 7.204, 22.926], [9.282, 3.858, 19.288], [7.014, 1.955, 23.348], [3.939, 0.219, 19.198], [4.002, 7.208, 19.205], [0.323, 8.956, 21.828], [1.366, 5.506, 17.993], [6.687, 3.707, 21.535], [1.749, 8.892, 15.805], [-0.028, 3.879, 17.683], [6.93, 2.129, 15.671], [6.684, 7.205, 21.542], [2.91, 3.707, 22.936], [9.456, 5.455, 23.297], [8.16, 3.705, 22.924], [0.107, 5.49, 19.687], [8.083, 8.896, 19.44], [4.207, 5.458, 23.311], [7.864, 7.247, 17.588], [1.764, 5.458, 23.356], [4.002, 3.685, 19.224], [6.908, 9.247, 15.966], [7.675, 0.516, 18.208], [4.209, 8.96, 23.306], [5.57, 5.455, 21.833], [0.436, 2.447, 12.981], [6.738, 7.17, 15.214], [8.812, 3.474, 15.954], [1.792, 5.052, 15.802], [7.851, 3.231, 18.103], [3.069, 0.527, 15.323], [0.794, 8.519, 14.062], [3.889, 7.003, 12.168], [4.69, 6.17, 15.484], [9.827, 7.313, 13.582], [1.199, 2.275, 15.987], [7.283, 5.07, 16.053], [2.802, 5.422, 19.407], [5.413, 4.111, 14.914], [2.966, 6.817, 15.446], [6.993, 0.236, 14.254], [2.567, 0.834, 12.768]]}, "run_times": ["melt and quench of 2 cells with the learned potential PET-MAD, 64 runs (161 atoms): 2,062 to 7,058 s each on 4 vCPUs (AMD EPYC, Intel Xeon).", "r²SCAN relaxation, 128 runs (161 atoms): 92 to 856 s each on 16 vCPUs (AMD EPYC, Intel Xeon).", "HSE06 single point, 4 runs (161 atoms): 427 to 442 s each on 16 vCPUs (AMD EPYC)."]}